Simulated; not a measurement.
{"formula": "CaAgBi", "space_group": "P6_3mc", "property": "point defect", "of": {"defect": "Cr on Ca's site"}, "method": {"name": "r²SCAN+rVV10 supercell at one k-point, searched from several starting structures in PBEsol, corrected for its size, and set against HSE06's band edges", "program": "VASP 6.6.1, with our DFT code for the band edges and the permittivity, and pydefect 0.10.1 for the correction", "known_error": "Twenty-nine levels of Ti to Cu, nearly all in tetrahedral semiconductors, were 0.2 eV from measured ones on average, but both in gaps of over 3.5 eV were 0.8 too high; formation energies were 0.5 eV off for Schottky and Frenkel pairs, nearly all in halides, and a like calculation of neutral oxygen vacancies was 0.8 eV off; those tests had no host whose gap r²SCAN closes."}, "notes": ["Where Cr has a partly filled d or f shell, its levels are less sure, since r²SCAN misplaces such a shell."], "caution": "Some of these results are doubtful; see the notes after them.", "values": {"host_band_gap_eV": 0.13, "stable_charges": [0, -1], "further_charges_may_be_stable": true, "transition_levels": [{"charges": "0/-1", "above_valence_band_eV": null, "below_conduction_band_eV": null}], "formation_energy_with_fermi_level_at_valence_band_top_eV": {"0": null, "-1": 1.0, "-2": 1.7}, "formation_energy_with_fermi_level_in_mid_gap_eV": 0.94, "growth_for_these_energies": {"favours_the_defect": "most", "chemical_potentials_from_elements_at_0_K_eV": {"Cr": 0.0, "Ca": -1.95}, "in_equilibrium_with": ["elemental Ag", "elemental Bi", "elemental Cr"]}, "unpaired_electrons": {"-1": 5}}, "structure": {"cell": {"a": 4.826, "c": 7.761}, "sites": [["Ca", "2a", 0, 0, 0], ["Ag", "2b", "1/3", "2/3", 0.1828], ["Bi", "2b", "1/3", "2/3", 0.7842]], "relaxed_in": "r²SCAN+rVV10", "starting_structure": "a calculated one from the Materials Project"}, "ground_state": {"method": "r²SCAN+rVV10", "program": "our DFT code", "energy_above_hull_meV_per_atom": 0, "magnetic_order": "none"}, "notes_on_the_results": {"notes": ["Charges from +4 to −4 were calculated, in a supercell of 48 atoms whose images lie 9.7 Å apart. There, at one mean-value k-point, away from Γ, VASP relaxed 53 defect structures with PBEsol, and then, with r²SCAN+rVV10, the best at each charge that the defect held. A relaxation stops, often at its first step in the second functional, once it is predicted to gain under 4 meV more in the first or 8 meV in the second, and that gain is counted. One that runs out of steps may have up to 50 meV left. The size correction (after Kumagai and Oba) uses a static permittivity of 27 to 34 by axis, from our DFT code's perturbation theory with r²SCAN. That functional gives this crystal a direct gap of only 0.12 eV, so the permittivity is a rough one, from a coarse k-mesh that avoids the points of high symmetry.", "Aligned by the mean electrostatic potential, HSE06's valence-band top lies 0.10 eV below r²SCAN+rVV10's, and its conduction-band bottom 0.06 eV below r²SCAN+rVV10's, whose gap is 0.09 eV with the supercell's settings. Spin–orbit coupling is left out, and may narrow that gap by up to about 1 eV. Unless it is said below, a deep level stays put while those edges move, so its depth changes by that edge's shift.", "The level (0/−1) isn't given: a further hole may well be held like the one before it, but this method can't show how deeply. It isn't known whether the defect can turn positive.", "At a charge of −1, with five unpaired electrons and 95% of the atoms' spin on one Cr, it has 5 Ag at 2.91 to 3.70 Å, 6 Bi at 3.13 to 3.75 Å and 2 Ca at 3.79 Å, where Ca had 6 Ag at 3.13 to 3.72 Å, 6 Bi at 3.25 to 3.55 Å and 2 Ca at 3.88 Å (of which 1 Ag is now 3.94 Å away).", "These further numbers aren't settled. By r²SCAN+rVV10's own states, at +4, +2, +1, 0, −1, −2, −3 and −4, (0/−1) lies 0.33 eV inside the valence band.", "These numbers aren't settled, and are only for information. With the Fermi level at the valence-band top, the formation energy came out at 1.00 eV or less at a charge of 0. A bound isn't a run's energy, but that of the next charge with a weakly bound carrier added.", "With the Fermi level at the valence-band top, the formation energy is 7.22 eV at a charge of +4, 5.39 eV at +2, 2.08 eV at +1 and 6.32 eV at −4. By these runs those charges are never stable, and in a larger cell the defect may not keep them.", "At a charge of −2, where it isn't stable, the last carriers may be the band's own, which only so small a cell holds near the defect. Only the nearest neighbours are listed, so longer bonds may be left out.", "The remaining notes are on the crystal's structure and ground state.", "In r²SCAN+rVV10, a gap as narrow as this crystal's is often half the real one, or less.", "Spin–orbit coupling takes the ground state's density of states at the Fermi level from 0.00 to 0.04 per eV per atom."]}, "run_times": {"this_property": ["Our DFT code, r²SCAN single point, 2 runs (6 atoms): 6 s (75 k-points) and 9 s (320 k-points) on 4 vCPUs (AMD EPYC).", "Our DFT code, r²SCAN single point with band energies, 6 runs (6 atoms): from 9 s (196 k-points, bands at 3 k-points) to 20 s (196 k-points, bands at 88 k-points) on 4 vCPUs (AMD EPYC), summing to 73 s.", "Our DFT code, HSE06 single point with band energies, 4 runs (6 atoms, 144 k-points): from 43 s (bands at 2 k-points) to 2.6 min (bands at 13 k-points) on 16 vCPUs (AMD EPYC), summing to 8.4 min.", "Our DFT code, r²SCAN DFPT permittivity and Born charges with their ground state (6 atoms, 75 k-points): 3.6 min on 4 vCPUs (AMD EPYC).", "Our DFT code, r²SCAN DFPT Γ-point phonons with their ground state (6 atoms, 75 k-points): 12 min on 4 vCPUs (AMD EPYC).", "pydefect, finite-size charge corrections, 55 runs: 2 to 6 s each on 4 vCPUs, summing to 2.2 min.", "Its runs, timed or not, include those on the perfect crystal, and any on an element, but not those behind its hull of competing phases."]}}